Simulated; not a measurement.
{"formula": "Sr2Pd3InAs4", "space_group": "P-4m2", "property": "orbital make-up of the electronic states", "method": {"name": "r²SCAN, with Löwdin's projections of the states", "program": "our DFT code", "known_error": "In our tests on 61 crystals, our DFT code and VASP agreed within 0.05 eV on a centre and 1 point on a share nine times in ten, but another choice of orbitals often changes a share by 10 to 60% of itself, and typically moves a centre by 0.1 eV, or by 0.3 for an early metal's d and 0.7 for a metal's p."}, "notes": ["Our DFT code projects the states on free atoms' orbitals, made orthogonal by Löwdin's method, and our own script averages over energy, so counts and shares are approximate.", "A shell's centre is the mean energy of the middle 80% of its filled states, over all its element's atoms, and its marks are the means around their 10% and 90% points. Its count includes its share of the bonds, so a formally empty shell has one too.", "Energies are from the Fermi level, and states are counted down to −12 eV, or −17 for In 5s, In 5p, As 4s and As 4p. A shell may have gaps between its marks, so its centre is a mean and needn't be a level. Weight in a distant band can pull a mark far out, and the centre too.", "Densities of states are of both spins, and are converged to about 5%, except beside narrow peaks and in dips. Those at the Fermi level are averaged over about 0.1 eV, so beside a steep edge they take in its tail.", "The rest of the states lies in shells that aren't named, such as most elements' outer s, or in no orbital, as between the atoms. Most metals' empty p shells aren't projected on, so their neighbours' counts and shares take in part of that weight.", "The empty d shell of Sr is projected on for the shares, and not for the counts.", "The d shell of Sr is wide enough to take in part of the neighbours' states, so its weight at the Fermi level can be too high.", "These states are calculated without spin–orbit coupling, which would split In 5p."], "structure": {"cell": {"a": 4.438, "c": 10.754}, "sites": [["Sr", "2g", 0, 0.5, 0.2666], ["Pd", "1a", 0, 0, 0], ["Pd", "2g", 0, 0.5, 0.615], ["In", "1b", 0.5, 0.5, 0], ["As", "1c", 0.5, 0.5, 0.5], ["As", "1d", 0, 0, 0.5], ["As", "2g", 0, 0.5, 0.8487]], "relaxed_in": "r²SCAN", "starting_structure": "a calculated one from the Alexandria database"}, "values": {"filled_shells": {"Pd 4d": {"electrons_per_atom": 9.3, "centre_eV": -3.33, "lower_mark_eV": -5.2, "upper_mark_eV": -1.5}, "In 5s": {"electrons_per_atom": 1.1, "centre_eV": -6.44, "lower_mark_eV": -11.3, "upper_mark_eV": -1.8}, "In 5p": {"electrons_per_atom": 1.9, "centre_eV": null, "lower_mark_eV": null, "upper_mark_eV": -1.3}, "As 4s": {"electrons_per_atom": 1.7, "centre_eV": -11.28, "lower_mark_eV": -12.6, "upper_mark_eV": -4.8}, "As 4p": {"electrons_per_atom": 3.8, "centre_eV": -3.6, "lower_mark_eV": -6.2, "upper_mark_eV": -0.8}}, "states_at_the_fermi_level_per_eV_per_atom": 0.44, "mean_states_per_eV_per_atom_in_ranges_from_the_fermi_level": {"−1.5 to 0 eV": 0.46, "−0.3 to 0 eV": 0.39, "0 to 0.3 eV": 0.34, "0 to 1.5 eV": 0.31}, "shares_at_the_fermi_level_percent": {"As 4p": 47, "Pd 4d": 29, "Sr 4d": 8, "As 4s": 5, "In 5s": 3, "In 5p": 3, "the rest": 5}, "states_at_the_fermi_level_per_eV_per_atom_of_its_element": {"Sr 4d": 0.18, "Pd 4d": 0.43, "In 5s": 0.13, "In 5p": 0.12, "As 4s": 0.053, "As 4p": 0.51}}, "ground_state": {"method": "r²SCAN", "program": "our DFT code", "energy_above_hull_meV_per_atom": 74, "magnetic_order": "none"}, "notes_on_the_results": {"notes": ["Part of In 5p lies far down, among the s bands, which pull its lower mark down to −11.5 eV, and can pull its centre too, which comes out at −4.81 eV, so neither is given as a value.", "Within 1.5 eV of the Fermi level the density of states, per eV and atom and averaged over about 0.1 eV, is highest (0.70) at the lower end of that range. Within 1.5 eV of the Fermi level it is lowest (0.26) at −0.55 eV."]}, "run_times": {"this_property": ["Our DFT code, r²SCAN single point with density of states, 2 runs (10 atoms, 256 k-points, 1,350-point k-mesh for the density of states): 33 to 45 s each on 16 vCPUs.", "Of these, the runs added for the analysis of the shells (methods run: r²SCAN) used 12 vCPU-minutes.", "Of these, the runs added for the analysis of the Fermi level (methods run: r²SCAN) used 8.8 vCPU-minutes.", "A calculation may also rest on runs that weren't added for it."]}}